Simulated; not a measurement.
{"fragment": "AlH(CH3)2", "formula": "AlC2H7", "covered_by": "Cl*, 12 in the cell, or 8.6 a nm²", "face": "Al₃Ta(110)", "about": "Part of a network of reactions for the thermal atomic layer deposition of Al3Ta on itself. The slab was cut from the crystal at rev-vdW-DF2's lattice (a = 3.846, c = 8.550 Å), and is 8.1 Å thick, with its lowest 57% of atoms held and Al outermost. In rev-vdW-DF2 it had the lowest surface energy of 23 endings of 9 low-index faces that aren't polar, each in its smallest cell, at chemical potentials midway between those of the film's equilibria with its two neighbouring solids. In rev-vdW-DF2's tests of this slab with Cl, CO and an adatom, a finer k-mesh than the energies' moved an energy of adsorption by up to 0.01 eV (0.7%), a wider cell (where the site was the same) by 0.01 eV (0.6%), and more held layers by 0.04 eV (2.3%), where the percentages are of those energies' mean size.", "method": "Plane-wave PAW DFT in our DFT code. rev-vdW-DF2 made the structures and vibrations, from starts that learned potentials proposed, and r²SCAN+rVV10, optB88-vdW and RPBE are single points on those structures. optB88-vdW is close kin to rev-vdW-DF2, so their agreement shows little. RPBE has no dispersion, so it binds large fragments too weakly, to the slab and to each other. A star marks what is adsorbed. Energies are electronic, with no zero-point energy unless they say so. PET-MAD ran with D3 dispersion. The slab is Al66Ta18, with its lowest 48 atoms held, in a cell of 1.40 nm² by 27.5 Å, with a dipole correction. Its k-mesh is 2×2 shifted for structures and 3×3 for energies, which are extrapolated from a Gaussian smearing of 0.2 eV. Each energy had a search for lower electronic states. rev-vdW-DF2's also tested for a magnet, and the other methods have spin only where it found one. In a bond or a structure the slab's atoms are marked (s) and the layer's (l), and z is from the slab's highest atom under the layer alone. Atoms count as bonded within 1.22 times the sum of their covalent radii plus 0.1 Å, and hollows of different stacking aren't told apart. Wavenumbers are with the slab held still, so by the reduced mass the stretch of a bond to one of its atoms is too low, by up to about half where that atom is much the lighter. The layer is held still too, so the stretch of a heavy atom's bond to one of its light atoms can be several times too low. The layer's copies are spectators, and whatever the equation names is added to them. Every structure has that same count, which stay whole on the slab but are arranged anew, and its energy is taken against the layer alone, as its own search arranged it, which needn't be the lowest way. What is added can squeeze the spectators into the rest of a small cell, which can cost more than on a wide face at this coverage. Only a metal atom that is added, bare or in a complex, may bond to spectators, and not if one of its ligands is their like. Any other bond to one counts as another species, and so as another step. Whether such a layer would form, or last at a process's temperature, isn't tested here.", "the_layer_alone_in_rev-vdW-DF2": {"copies_by_their_bonds": {"Cl to 2 Al": 7, "Cl to 2 Al and 1 Ta": 3, "Cl to 1 Al": 2}, "it_rebuilds_the_face": "It moves atoms of the slab by up to about 1.6 Å."}, "known_errors": ["Against 9 binding energies of H, O and small molecules on Ru, Rh and Ir, derived from measurements, the mean absolute error was 0.33 eV (29% of the mean size) in rev-vdW-DF2, 0.49 (43%) in r²SCAN+rVV10, 0.33 (29%) in optB88-vdW and 0.29 (25%) in RPBE. In rev-vdW-DF2, all of them were too strong. RPBE's error is mostly that of NH₃ and two alkanes, which it binds too weakly or not at all. In rev-vdW-DF2, 7 differences between them of over 0.2 eV (0.61 on average) were 25% off, and 100% had the right sign. So rev-vdW-DF2 missed our pass mark (0.2 eV and 25%, with differences under 50% off and 85% right in sign). Trends between faces are barely tested. No measured case had a halogen, a precursor or a large ligand, or was on Mo or a compound.", "In all 26 whole reactions that were checked against tabulated enthalpies (of metal halides, carbonyls and RuO₄), all four methods put the way from the gaseous precursor to the film too far uphill, by a mean 1.6 to 1.9 eV a molecule (47% to 57% of the mean size). Their spread doesn't show this error, and how it's shared among the steps is unknown.", "That check is of clean faces. Among spectators only two values were checked, water's binding among O on Ru and CO's barrier to burning among O on Rh (with 0.44 of a layer, against the measured 0.5), and the mean absolute error was 0.18 eV (20% of the mean size) in rev-vdW-DF2, 0.33 (37%) in r²SCAN+rVV10, 0.18 (21%) in optB88-vdW and 0.27 (30%) in RPBE. These are too few for a pass.", "A lower arrangement may exist. A fragment that is no step's reactant has seldom had such a start.", "Of 161 random states and tops on covered faces, a search twice as long from another seed found one lower by over 0.1 eV for 29 (18%), by 1.12 eV at most, and only a higher one for 25. It found one for 1 of the 2 that had none.", "In 14 random cases with no spin in the narrower cells, VASP's r²SCAN+rVV10 gave the saddles' heights over their two ends within 0.008 eV of this program's on average (1.0% of their mean size), and 0.04 eV at worst."], "search": "The learned potential PET-MAD relaxed 112 starts, and then 128 changes to the lowest. The starts brought the free molecule down onto the layer or into a hole in it, or took its poses from the clean face, so a lower form may lie behind a barrier. Some were set aside, as it broke up (7 starts); one of the slab's atoms left its site (6 starts); a spectator rose out of contact with the slab (3 starts). Another learned potential relaxed the lowest again. DFT relaxed 6 of the proposed structures.", "reaction": "AlH(CH3)2(g) → AlH(CH3)2*", "its_energy_eV": {"covered": {"rev-vdW-DF2": -1.18, "r²SCAN+rVV10": -1.42, "optB88-vdW": -1.11, "RPBE": 0.33, "range": "1.75 eV, 173% of their mean size (0.31 eV without RPBE)", "signs": "differ, but only by RPBE's"}, "clean": {"rev-vdW-DF2": -1.7, "r²SCAN+rVV10": -1.96, "optB88-vdW": -1.65, "RPBE": -1.01}}, "rise_from_the_clean_face_eV": {"rev-vdW-DF2": 0.53, "r²SCAN+rVV10": 0.54, "optB88-vdW": 0.55, "RPBE": 1.35, "range": "0.82 eV, 110% of their mean size (0.02 eV without RPBE)", "signs": "agree"}, "entrance": "PET-MAD pressed the molecule through the layer onto the slab and lifted it off in several ways, and DFT relaxed only the highest point of the lowest one or two, with the height of its centre held and springs that keep its bonds from stretching far, which can raise it. A point whose layer then moved by over 0.8 Å is passed over, so the easiest way in may be lower. It lay 1.8 Å from the slab, and at -1.19 eV against the free molecule in rev-vdW-DF2. So no clear barrier over the gas was seen, but the potential may hide one further in. The layer moved by up to 0.8 Å in that relaxation, so a point further in may lie higher.", "in_rev-vdW-DF2": {"bonded": "Al to 2 Al and 1 Ta; H to 1 Ta", "bonded_on_the_clean_face": "Al to 2 Al and 1 Ta; C to 1 Al; H to 1 Al", "bonds_to_the_slab_Å": {"Al1–Al(s)": [2.91, 2.97], "Al1–Ta(s)": [3.05], "H10–Ta(s)": [1.87]}, "own_bonds_Å": {"Al1–C2": 2.0, "Al1–C6": 1.97, "Al1–H10": 1.92}, "bader_charge_e": -0.17, "bader_charges_e": {"Al1": 1.99, "C2": -0.73, "C6": -0.71}, "work_function_eV": {"the_layer_alone": 5.25, "with_it": 4.98}, "wavenumbers_cm-1": "97 117 126 156 175 192 224 266 291 485 557 573 632 642 696 705 765 1177 1194 1392 1399 1405 1412 1554 2908 2942 2973 3012 3014 3061", "to_the_nearest_spectators_Å": ["H7–Cl(l) 2.67", "H3–Cl(l) 2.77", "H5–Cl(l) 2.83"], "structure_Å": "Al1 0.00 0.00 0.79; C2 -1.70 0.91 1.32; H3 -1.79 2.01 1.32; H4 -1.75 0.63 2.39; H5 -2.61 0.49 0.86; C6 0.98 -0.41 2.44; H7 2.00 0.00 2.51; H8 0.38 0.07 3.23; H9 1.03 -1.49 2.67; H10 1.01 0.89 -0.58; Ta(s) 0.72 -0.05 -2.18; Al(s) -0.45 2.32 -1.01; Al(s) -0.60 -2.15 -1.09; Cl(l) 3.55 1.44 0.89; Cl(l) -4.39 2.85 0.89; Cl(l) -4.60 -1.23 -0.18"}, "notes_on_the_results": {"doubts": ["AlH(CH3)2*, with the layer, moves an atom of the slab by about 2.07 Å, so it doesn't simply lie on the face as that was cut."]}, "run_times": ["a search for a fragment's layers with the learned potential PET-MAD (108 atoms): 2,797 s on 16 vCPUs (AMD EPYC).", "anneals by molecular dynamics, and relaxations with a learned potential, and not DFT (96 atoms): 98 s on one shared H100.", "relaxations with a learned potential, and not DFT, 2 runs (96 to 106 atoms): 1 to 2 s each on one shared H100.", "rev-vdW-DF2 relaxation of a slab in our DFT code, 11 runs (96 to 106 atoms): 96 to 467 s each on 16 vCPUs (AMD EPYC, Intel Xeon).", "rev-vdW-DF2 single point on a slab in our DFT code, with a search for lower electronic states, 7 runs (96 to 106 atoms): 24 to 489 s each on 16 vCPUs (AMD EPYC, Intel Xeon).", "a search for a fragment's poses with the learned potential PET-MAD (94 atoms): 1,021 s on 16 vCPUs (Intel Xeon).", "a search for a fragment's poses among spectators with the learned potential PET-MAD (106 atoms): 2,559 s on 16 vCPUs (Intel Xeon).", "r²SCAN+rVV10 single point on a slab in our DFT code, with a search for lower electronic states, 4 runs (96 to 106 atoms): 174 to 542 s each on 16 vCPUs (AMD EPYC, Intel Xeon).", "optB88-vdW single point on a slab in our DFT code, with a search for lower electronic states, 4 runs (96 to 106 atoms): 64 to 210 s each on 16 vCPUs (AMD EPYC, Intel Xeon).", "RPBE single point on a slab in our DFT code, with a search for lower electronic states, 4 runs (96 to 106 atoms): 49 to 102 s each on 16 vCPUs (AMD EPYC, Intel Xeon).", "rev-vdW-DF2 force constants of an adsorbate by finite differences in our DFT code, 2 runs (106 atoms): 433 to 683 s each on 16 vCPUs (AMD EPYC).", "rev-vdW-DF2 relaxation with a molecule's height held in our DFT code, with the learned potential PET-MAD choosing the steps (106 atoms): 776 s on 16 vCPUs (Intel Xeon)."]}